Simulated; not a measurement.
{"formula": "YFeO3", "space_group": "Pnma", "property": "relaxed structure and ground state", "method": {"name": "PBE0", "program": "dft", "in_general": "The crystal is relaxed with density functional theory in a plane-wave PAW code, using PBE0, a hybrid functional with a quarter of exact exchange, with spin. DFT starts from a learned potential's guess (PET-MAD or PET-OMat) where that lies near the starting structure, and from the starting structure too where the guess goes far. A few collinear magnetic orders are tried wherever a moment survives, and the relaxation keeps the starting symmetry unless such an order lowers it. All this is at 0 K, for perfectly ordered crystals, without zero-point energy, spin–orbit coupling, a Hubbard U or long-range dispersion forces. Here r²SCAN relaxes each crystal first and searches its magnetic orders. PBE0 then relaxes it again on a coarser k-mesh, and its energy is corrected to the usual mesh by the change that r²SCAN shows between the two. In HSE06, where we tested it, that leaves an error of about 2 meV per atom in an insulator, and up to 20 in a metal. Where both functionals give a crystal no moments and a gap of over 0.15 eV, and r²SCAN shows that the coarser mesh displaces its structure, that is corrected in the same way."}, "values": {"volume_Å3_per_atom": 11.2, "density_g_per_cm3": 5.72, "formation_energy_eV_per_atom": -2.778, "band_gap_eV": 4.41, "least_direct_gap_eV": 4.41, "magnetic_order": "antiferromagnetic", "net_spin_moment_μB_per_formula_unit": 0.0, "largest_atomic_spin_moment_μB": 3.98}, "structure": {"cell": {"a": 5.582, "b": 7.607, "c": 5.274}, "sites": [["Y", "4c", 0.0684, 0.25, 0.4813], ["Fe", "4a", 0, 0, 0], ["O", "4c", 0.4588, 0.25, 0.6124], ["O", "8d", 0.1957, 0.558, 0.6934]], "relaxed_in": "PBE0", "starting_structure": "a measured one from the Crystallography Open Database", "before_relaxation": {"space_group": "Pnma", "cell": {"a": 5.588, "b": 7.595, "c": 5.274}, "sites": [["Y", "4c", 0.0685, 0.25, 0.4821], ["Fe", "4a", 0, 0, 0], ["O", "4c", 0.4603, 0.25, 0.6104], ["O", "8d", 0.1954, 0.5567, 0.6922]]}}, "measured": ["Measured at an unlisted temperature: a = 5.588 Å, b = 7.595 Å and c = 5.274 Å (Acta Crystallographica B, 1995; COD 2101386). The relaxed volume is 0.1% larger. In the measured cell, the relaxed fractional coordinates put every atom within 0.02 Å of its measured place."], "notes_on_the_results": {"notes": ["Relaxed YFeO₃: space group Pnma, 20 atoms in the primitive cell, 11.20 Å³ per atom, 5.72 g/cm³", "Neighbours: Y has 8 O at 2.23 to 2.69 Å [1 more O at 3.19 Å]. Fe has 6 O (2 at 2.00, 2 at 2.01 and 2 at 2.03 Å) [FeO₆ octahedron]. O1 has 2 Fe at 2.01 Å (143° apart) and 2 Y at 2.23 and 2.29 Å. O2 has 2 Fe at 2.00 and 2.03 Å (145° apart) and 3 Y (1 at 2.27, 1 at 2.48 and 1 at 2.69 Å). The shortest Y–Fe distance is 3.07 Å, Y–Y 3.71 Å and Fe–Fe 3.80 Å.", "Formation energy: −2.778 eV per atom, from hcp Y (space group P6_3/mmc, ferromagnetic in the lowest state that our search found in PBE0, unlike the real metal), ferromagnetic bcc Fe (space group Im-3m) and O₂ molecules.", "Magnetism: antiferromagnetic, with no net moment. Spins are opposed in all of the Fe–Fe pairs at 3.80 Å and in all at 3.84 Å. The spins form alternating (110) layers, 2.3 Å apart. The pairs that O bridges at over 140° are Fe–O–Fe at 3.80 Å (143°) and 3.84 Å (145°), all opposed. The moments within atomic spheres, whose radii are about 0.4 of each atom's shortest bond and so grow with it, are Fe ±3.98 μB. r²SCAN searched the magnetic orders from 18 collinear starts, and its best with opposed spins was then relaxed in PBE0, as were parallel spins. In PBE0 it lies 188 meV per Fe below them. In r²SCAN itself, the best order with opposed spins lies 279 meV per Fe below parallel spins.", "r²SCAN had relaxed the crystal to 11.21 Å³ per atom.", "Band gap (PBE0): 4.41 eV, direct, at the zone-boundary point k = (0, 0.5, 0.5). On this structure r²SCAN's gap is 1.67 eV, and direct. Here k is in the reciprocal axes of the conventional cell."]}, "run_times": {"this_calculation": ["r²SCAN single point, 7 runs (20 atoms): from 6 s (72 k-points, light settings) to 44 s (64 k-points, spin-polarised, light settings) on 4 vCPUs, summing to 2.3 min.", "r²SCAN single point, 21 runs (spin-polarised): from 9 s (20 atoms, 72 k-points, light settings) to 48 s (40 atoms, 36 k-points, light settings) on 16 vCPUs, summing to 7.3 min.", "r²SCAN relaxation, 2 runs (20 atoms, spin-polarised): 42 s (36 k-points, 8 steps) and 63 s (90 k-points, 7 steps) on 16 vCPUs (AMD EPYC).", "PBE0 single point, 5 runs (20 atoms, spin-polarised): from 72 s to 2.4 min (both of those: 24 k-points) on 16 vCPUs, summing to 8.3 min.", "PBEsol+U single point, 2 runs (20 atoms, 18 k-points, spin-polarised): 7 s each on 4 vCPUs (AMD EPYC).", "PBE0 relaxation, 2 runs (20 atoms, 24 k-points, spin-polarised, 5 steps): 4.2 to 8.6 min each on 16 vCPUs (AMD EPYC).", "r²SCAN single point with band energies, 2 runs (20 atoms, 180 k-points, spin-polarised): 19 s (bands at 5 k-points) and 24 s (bands at 101 k-points) on 16 vCPUs (AMD EPYC).", "Together these used 8.4 vCPU-hours."]}}